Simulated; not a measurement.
{"formula": "CrSb2", "space_group": "Pnnm", "property": "electric field gradients and quadrupole couplings", "method": {"name": "r²SCAN", "program": "dft", "known_error": "In our tests on 74 crystals, none a known magnet or with a U, 83 quadrupole couplings lay typically 10% from the measured ones, but small ones can be far off, and in four salts with nearly degenerate d orbitals Fe's Mössbauer splittings were mostly 1.6 to 3 times too large."}, "notes": ["The gradients are for atoms at rest. Vzz is the tensor's principal value of largest size. A coupling is the size of eQVzz/h, for the isotope's tabulated quadrupole moment Q (Stone, IAEA, INDC(NDS)-0833, 2021).", "Spin–orbit coupling is left out, which can move the gradients at and beside Sb. In our tests it moved some heavy elements' by next to nothing, and Bi's in Bi₂Se₃ by over half.", "The gradients are those of the magnetic state, whose order, uneven filling of the orbitals or slight distortion can give a site a gradient or an asymmetry that the structure's symmetry forbids. Where it makes a site's atoms differ, the largest is given. An NQR line leaves out the hyperfine field of that order, which would split it.", "The remaining notes are on the crystal's structure and ground state.", "r²SCAN puts the magnetic metals Cr, Fe and Co too low in energy beside many of their compounds, so one that has been made can seem unstable, most of all where that element is among its competing phases.", "r²SCAN can give a metal moments that are too large, or that the real one lacks, and can choose the wrong order.", "r²SCAN's large moments on Cr made several metals' volumes over 5% too large in our tests."], "caution": "Some of these results are doubtful; see the notes after them.", "values": {"sites": {"Cr": {"Vzz_1e21_V_per_m2": -2.64, "asymmetry": 0.22, "isotope": "53Cr", "quadrupole_coupling_size_MHz": 9.58, "highest_NQR_line_MHz": 4.83}, "Sb": {"Vzz_1e21_V_per_m2": -28.7, "asymmetry": 0.04, "Vzz_axis": "at 44° to its shortest bond (to Cr)", "isotope": "121Sb", "quadrupole_coupling_size_MHz": 377, "highest_NQR_line_MHz": 113}}}, "structure": {"cell": {"a": 6.085, "b": 6.952, "c": 3.323}, "sites": [["Cr", "2a", 0, 0, 0], ["Sb", "4g", 0.1767, 0.3648, 0]], "relaxed_in": "r²SCAN", "starting_structure": "a measured one from the Crystallography Open Database"}, "ground_state": {"method": "r²SCAN", "program": "dft", "energy_above_hull_meV_per_atom": 16, "magnetic_order": "antiferromagnetic"}, "notes_on_the_results": {"notes": ["Among the atoms of Sb, Vzz lies along 2 different directions.", "By Löwdin's projections, Sb's p orbital along the axis of Vzz holds 1.36 electrons, and the two across it 1.05 each on average. These counts move charge from anions to cations, so they compare only between sites with like neighbours, and to about 0.03 electron. In our tests such counts followed large changes of a gradient, but not always those of about 10%.", "At Cr, a coarser mesh of k-points may change the gradient by up to a quarter, or by 0.04 × 10²¹ V/m² where it is small.", "The remaining notes are on the crystal's structure and ground state.", "In its magnetic order, a distortion strains the crystal by up to 0.3% and shifts atoms by up to 0.02 Å, which is averaged out in the structure that is given."]}, "run_times": {"this_property": ["r²SCAN single point with electric field gradients, 2 runs (12 atoms, spin-polarised): 14 s (308 k-points) and 48 s (720 k-points) on 16 vCPUs.", "r²SCAN single point (12 atoms, 320 k-points, spin-polarised): 32 s on 16 vCPUs (AMD EPYC).", "Together these used 25 vCPU-minutes."]}}